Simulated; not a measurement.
{"property": "core-level binding energies and their shifts (XPS)", "surface": "α-cristobalite SiO₂(101) with 4.9 OCH₃ per nm²", "species": "SiCl4 (silicon tetrachloride), after a reaction on the surface. It is split into Cl3Si (bonded to the surface's O) and CH3Cl (with CH3 from the slab, with no bond to the surface). Within the adsorbate 1 Si–Cl bond opened. Within the slab 1 C–O bond opened.", "structure_from": "r²SCAN+rVV10 in our DFT code relaxed it, after a search with a learned potential. That search was for the whole adsorbate and met this product on the way, so other products may lie lower, and the barrier to it wasn't calculated. In that functional it lies at -1.21 eV from the clean slab and the free adsorbate.", "series": ["Core levels of the products of the adsorption of the compounds MCl4 on α-cristobalite SiO₂(101) with 4.9 OCH₃ per nm², changing the central atom M", "Core levels of the products of the adsorption of SiCl4 on α-cristobalite SiO₂(101), changing how the surface is ended"], "slab": "The slab was cut from the bulk crystal, with two sheets of tetrahedra. Its lowest layers are held at the bulk's places, and their cut bonds are capped with H. Its top was annealed with the learned potential PET-MAD-S 1.6, and r²SCAN+rVV10 then chose among several forms. Here its cell has 64 O, 33 Si, 32 H, 8 C and 4 Cl in all, on 1.63 nm², which makes 0.61 of the added species per nm².", "definition": "A binding energy is the energy that takes one electron out of that atom's core shell, with the other electrons relaxed and the nuclei held, as in the main line of an X-ray photoelectron spectrum (XPS). It counts from the clean face's vacuum level, with the substrate's own lines held where they are on the clean face, as spectra are aligned in practice. A measured spectrum counts from the sample's Fermi level, and so lies several eV lower, so it's the distances between the lines here, the substrate's included, that compare with one. A shift is this line less the other, so that a positive one is a higher binding energy. Its initial-state part is the change in the depth of the shell's Kohn–Sham level without a hole, and its final-state part is the rest, which is negative where the hole is better screened. Satellites, multiplets and vibrations are left out.", "method": "Plane-wave PAW DFT in VASP 6.6.1, in r²SCAN, HSE06 and PBEsol, all on that one structure, with a cutoff of 450 eV, real-space projectors, Gaussian smearing of 0.05 eV, the Γ point, and the Coulomb kernel cut off across the vacuum. The PAW files are O, Si_GW, H, C and Cl_GW. Each energy is the difference of two self-consistent total energies, with and without the hole (ΔSCF). The hole is spherical and has no spin, and the rest of the core is frozen. The runs have no spin. The electron leaves the slab. Our own classical correction turns the thin slab, with a hole in every cell, into a thick solid with one hole. It treats the hole as a charge in a layered dielectric (after Komsa and Pasquarello, Phys. Rev. Lett. 110, 095505, 2013), whose permittivity is the slab's own answer to a field in r²SCAN. With a hole the bands' fillings are held, with few or no empty bands, so VASP's warnings of too few bands and of their order are expected. The energy is minimised until a step gains under 3 meV, or for at most 16 steps (twice, if those still gain over 30), in PBEsol from the ground state's orbitals, and then in each other functional from the last one's. That aims at the state which grows out of the ground state, though where the hole pulls an empty level down, electrons can drift into it. Charges are Bader's, from critic2, and count the hole's own. They're only a rough guide to a shift, since a hole makes its atom's basin swell, and the border between two atoms of one element moves easily. So a species' gain of Bader electrons overstates what the hole draws from the slab, most of all where its atom is bonded to the surface. A bond here is a distance within about 0.4 Å of the sum of two covalent radii.", "scale": "The calculation gives only differences, so each functional is made to match one measured line of each element, which no shift depends on: Si 2p3/2 at 107.1 eV in SiH4 gas (our estimate from the 107.3 eV that Ozaki et al., 2016 give for Si 2p, which we take for the doublet's centre); Cl 2p3/2 at 207.39 eV in HCl gas (as given by Beach, 1985); O 1s at 539.9 eV in H2O gas (as given by Ozaki et al., 2016); C 1s at 290.84 eV in CH4 gas (as given by Wang and Chong, 2025).", "known_errors": "Our lab check was on OH, water and small molecules on oxides, half of them on TiO₂. r²SCAN missed 14 measured shifts between two lines of one element in one sample by 0.30 eV on average, or 11% of their mean size (HSE06 by 0.31 eV and PBEsol by 0.29 eV), and by 1.1 at most, and had the right sign in 14 of the 14 of 0.2 eV or more. It missed 4 distances between lines of unlike elements by 0.34 eV on average, or 0.16% (HSE06 by 0.26 eV and PBEsol by 0.53 eV), and by 0.5 at most. That met our own marks. It had no case like this one, with such a species on this sort of substrate, so these values' errors may be larger. On the molecules by which we chose the PAW files, r²SCAN's shifts differed on average from those of all-electron PySCF, whose whole core relaxes, by 0.18 eV for Si (7%; 6 molecules; 0.11 eV in the final-state part alone), 0.09 eV for Cl (3%; 7 molecules; 0.03 eV in the final-state part alone), 0.03 eV for O (2%; 8 molecules; 0.05 eV in the final-state part alone) and 0.05 eV for C (1%; 10 molecules; 0.03 eV in the final-state part alone). In tests on a few insulators and semiconductors, a line moved by 0.03 eV on average and 0.16 at most with the holes twice as far apart, at the same coverage (21 holes, in PBEsol); by 0.03 eV on average and 0.10 at most with a thicker slab (9 holes, in PBEsol); by 0.01 eV on average and 0.08 at most with a finer k-mesh (15 holes, in PBEsol); by 0.03 eV on average and 0.13 at most with a cutoff of 600 eV and exact projectors (9 holes, in r²SCAN). Between our thin slabs of one compound, the distance of the substrate's own lines from each other varies by up to about 0.4 eV (0.7 in SrTiO₃). No shift of a surface species from a free molecule was checked against measurements, and such a one also has the error of the face's vacuum level. The lines are for this coverage, and include the field of the species in the other cells. In three PBEsol tests outside metals, a quarter of the coverage moved a line by 0.14 to 0.37 eV, or 14 to 27% of the species' change to the vacuum level. A line also depends on its structure: bonds 0.02 Å shorter moved one molecule's Hf 4f by 0.22 eV.", "substrate": {"about": "Its own lines are of a hole on one atom near the clean slab's middle, which is only 5 Å under its outermost atoms, moved by their initial-state shifts to the mean of that element's atoms there.", "binding_energy_eV": {"Si 2p3/2": {"r²SCAN": 107.61, "HSE06": 107.63, "PBEsol": 107.39}, "O 1s": {"r²SCAN": 536.85, "HSE06": 536.8, "PBEsol": 536.86}}, "electronic_permittivity_in_the_slab's_middle_in_r²SCAN": 2.2, "change_of_the_vacuum_level_from_the_clean_face's_in_r²SCAN_eV": 0.47}, "lines": [{"line": "Si 2p3/2", "atom": "Si1", "which_is": "Si in Cl3Si, bonded to 3 Cl, and to O of the surface", "atoms_like_it_with_itself": 1, "bond_lengths_ang": {"Cl": [2.02, 2.03, 2.04], "surface O": [1.59]}, "height_over_the_clean_face's_outermost_heavy_atom_ang": 0.7, "binding_energy_eV": {"r²SCAN": 108.6, "HSE06": 108.67, "PBEsol": 108.36}, "shifts": [{"from": "the substrate's own line", "eV": {"r²SCAN": 1.0, "HSE06": 1.05, "PBEsol": 0.97}, "initial-state_part_in_r²SCAN_eV": 1.42, "final-state_part_in_r²SCAN_eV": -0.42}, {"from": "free SiCl4's Si bonded to 4 Cl", "eV": {"r²SCAN": -1.6, "HSE06": -1.61, "PBEsol": -1.62}, "initial-state_part_in_r²SCAN_eV": -1.02, "final-state_part_in_r²SCAN_eV": -0.58}], "in_r²SCAN": {"bader_charge_without_and_with_the_hole_e": [3.01, 2.68], "species'_gain_of_bader_electrons_with_the_hole": 0.22, "correction_for_the_hole's_images_already_included_eV": 2.19}}, {"line": "Cl 2p3/2", "atom": "Cl2", "which_is": "Cl, bonded to C of the surface", "atoms_like_it_with_itself": 1, "bond_lengths_ang": {"surface C": [1.79]}, "height_over_the_clean_face's_outermost_heavy_atom_ang": 1.0, "binding_energy_eV": {"r²SCAN": 204.56, "HSE06": 204.54, "PBEsol": 204.59}, "shifts": [{"from": "free SiCl4's Cl bonded to Si", "eV": {"r²SCAN": -2.16, "HSE06": -2.18, "PBEsol": -2.1}, "initial-state_part_in_r²SCAN_eV": -1.63, "final-state_part_in_r²SCAN_eV": -0.53}], "in_r²SCAN": {"bader_charge_without_and_with_the_hole_e": [-0.31, 0.27], "species'_gain_of_bader_electrons_with_the_hole": 0.42, "correction_for_the_hole's_images_already_included_eV": 2.19}}, {"line": "Cl 2p3/2", "atom": "Cl3", "which_is": "Cl in Cl3Si, bonded to Si", "atoms_like_it_with_itself": 3, "bond_lengths_ang": {"Si": [2.03]}, "height_over_the_clean_face's_outermost_heavy_atom_ang": 1.9, "binding_energy_eV": {"r²SCAN": 205.31, "HSE06": 205.31, "PBEsol": 205.27}, "shifts": [{"from": "free SiCl4's Cl bonded to Si", "eV": {"r²SCAN": -1.4, "HSE06": -1.41, "PBEsol": -1.42}, "initial-state_part_in_r²SCAN_eV": -0.75, "final-state_part_in_r²SCAN_eV": -0.65}], "in_r²SCAN": {"bader_charge_without_and_with_the_hole_e": [-0.73, 0.04], "species'_gain_of_bader_electrons_with_the_hole": 0.07, "range_of_the_like_atoms'_initial-state_shifts_from_this_one_eV": [-0.07, 0.02], "correction_for_the_hole's_images_already_included_eV": 2.26}}, {"line": "O 1s", "atom": "O4", "which_is": "surface O bonded to Si, and to Si of the species", "atoms_like_it_with_itself": 1, "bond_lengths_ang": {"Si": [1.63], "species Si": [1.59]}, "height_over_the_clean_face's_outermost_heavy_atom_ang": -0.8, "binding_energy_eV": {"r²SCAN": 537.43, "HSE06": 537.39, "PBEsol": 537.43}, "shifts": [{"from": "the substrate's own line", "eV": {"r²SCAN": 0.58, "HSE06": 0.59, "PBEsol": 0.57}, "initial-state_part_in_r²SCAN_eV": 0.57, "final-state_part_in_r²SCAN_eV": 0.01}], "in_r²SCAN": {"bader_charge_without_and_with_the_hole_e": [-1.61, -0.91], "correction_for_the_hole's_images_already_included_eV": 2.1}}, {"line": "C 1s", "atom": "C5", "which_is": "surface C bonded to 3 H, and to Cl of the species", "atoms_like_it_with_itself": 1, "bond_lengths_ang": {"H": [1.09, 1.09, 1.09], "species Cl": [1.79]}, "height_over_the_clean_face's_outermost_heavy_atom_ang": 0.4, "binding_energy_eV": {"r²SCAN": 290.58, "HSE06": 290.58, "PBEsol": 290.49}, "in_r²SCAN": {"bader_charge_without_and_with_the_hole_e": [0.09, -0.87], "correction_for_the_hole's_images_already_included_eV": 2.17}}], "agreement_of_the_functionals": {"shifts_whose_sign_they_agree_on": 5, "shifts_whose_sign_they_disagree_on": 0, "their_mean_span": "0.04 eV, or 3% of the shifts' mean size"}, "clean_face's_top_atoms'_binding_energies_in_r²SCAN_eV": ["C bonded to 3 H and O, 0.0 Å deep: 291.12", "O bonded to C and Si, 0.8 Å deep: 537.05", "Si bonded to 4 O, 2.3 Å deep: 107.43", "O bonded to 2 Si, 2.3 Å deep: 537.03", "O bonded to C and Si, 1.3 Å deep: 537.11", "Si bonded to 4 O, 2.8 Å deep: 107.46", "O bonded to 2 Si, 2.7 Å deep: 536.99", "Si bonded to 4 O, 3.3 Å deep: 107.61"], "structure": {"about": "In Å, with z along the outward normal. The atoms with lines are numbered, and the rest of the species and the slab's nearest atoms follow.", "cell_ang": [[12.857, 0.0, 0.0], [-2.052, 12.692, 0.0], [0.0, 0.0, 21.0]], "atoms": ["Si1 0.00 0.00 0.00", "Cl2 -4.69 -3.51 0.26", "Cl3 -1.51 -0.70 1.15", "O4 -0.45 -0.06 -1.53", "C5 -2.99 -3.61 -0.27", "Cl 0.39 1.92 0.56", "Cl 1.66 -1.11 0.30", "H -2.37 -3.68 0.61", "H -2.89 -4.49 -0.90", "H -2.76 -2.71 -0.84", "Si -0.21 0.54 -3.02", "O -1.52 1.39 -3.42", "O 1.09 1.49 -2.95", "O -0.04 -0.66 -4.08", "H -2.89 1.61 -0.99", "H 0.48 4.75 -0.53", "H 5.21 -3.17 -0.72", "H 0.29 -3.92 0.03", "H -3.98 -6.56 -0.78", "H -0.42 -5.42 -0.63", "H -5.89 -0.91 -1.14", "H -4.66 -0.31 -0.03", "H -2.25 3.25 -0.70", "H 2.15 4.23 -0.88", "O 3.27 -3.27 -1.50", "O -0.21 -3.81 -1.95", "O -4.33 -4.88 -2.96", "H 3.39 1.78 -0.97", "C 0.26 -4.58 -0.84", "O -3.19 -2.55 -3.56", "H -5.28 -6.96 0.35"]}, "run_times": ["the ground state of a slab in VASP, in PBEsol and then r²SCAN and then HSE06, with its answer to a field (141 atoms): 1,354 s on 16 vCPUs (AMD EPYC).", "a core hole of a slab in VASP, in PBEsol and then r²SCAN and then HSE06, 5 runs (141 atoms): 729 to 1,274 s each on 16 vCPUs (AMD EPYC)."]}